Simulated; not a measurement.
{"formula": "GeSi", "crystal": "ordered SiGe", "space_group": "F-43m", "property": "how much a point defect lowers the lattice thermal conductivity", "of": {"defect": "Hf on Si's site", "site": "4c (0.25, 0.25, 0.25)", "charge": 0, "unpaired_electrons": 0, "guest's_distance_from_that_site_in_r²SCAN_Å": 0.0, "masses_amu": {"Hf": 178.5, "Si": 28.1}, "1e20_per_cm3_as_percent_of_the_atoms": 0.21}, "series": ["Defects on Si's site in ordered SiGe, at a charge of 0, as scatterers of heat", "Hf on Si's site in ordered SiGe, at each charge, as a scatterer of heat", "Hf on Si's site in different crystals, at a charge of 0, as a scatterer of heat"], "method": {"programs": "VASP 6.6.1 for the forces, phono3py 4.13 for three-phonon scattering and the Boltzmann equation, FourPhonon 1.3 for four-phonon scattering, and our own scripts for the sum over the three lowest branches, isotope scattering (by Tamura's formula), relaxations, force constants and T-matrix", "steps": ["The defect's spin and starting structure were taken from a separate search of ours in VASP, among several structures. By that search's energies in r²SCAN, set against HSE06's band edges, this is its stable charge for Fermi levels from 0 to 1.09 eV above the valence-band top, in a gap of 1.09 eV.", "It was relaxed in r²SCAN in supercells of 64 and 216 sites, and from r²SCAN's structure in HSE06 and in PBEsol in 64, each at that method's own lattice constants. Since one k-point can distort a defect in the small supercell, r²SCAN relaxed it there with 4 symmetric ones, and the force that one alone then leaves was taken out of the other two methods' relaxations. Its distances and stretching constants are given for the large supercell in r²SCAN, and for the small one in the other two.", "In each of those, force constants were calculated for the guest and its first neighbours, and for any far-moved or spin-bearing atoms and their neighbours, by moves of ±0.02 Å, with symmetry used for equivalent atoms. In r²SCAN's small supercell that was done for the nearest 17 atoms, out to about the second neighbours, and every method takes the outer ones' part from there. HSE06 and PBEsol take the change from the small supercell to the large one from r²SCAN. Further out, to about 11 Å, the change in the force constants comes from the defect's strain and the pure crystal's third-order constants.", "Each phonon's rate of scattering is the T-matrix's, which holds to all orders for one defect in an endless crystal (after Mingo and others, 2010). It's averaged over the defect's orientations, multiplied by the concentration, and added to the phonon's other rates. A rate that is given for a frequency is a weighted mean over the phonons within about 12% of it, each scaled to it as the fourth power (or within about 20% and as the square, for the pure crystal's). So near a sharp resonance it can be far from the rate at that very frequency. Mass and bonds interfere, so their separate parts don't add up to the whole. A resonance here is a frequency at which one scattering channel's phase shift rises through an odd multiple of π/2, where that channel scatters as strongly as it can. It may be sharp or very broad, and is counted only if the shift goes on by at least 0.1π before it falls back. The shifts are found with the crystal's spectrum smoothed over about 0.2% of its highest frequency, so a resonance that needs a sharper feature of that spectrum, such as a flat band's edge, isn't counted. In 200 tests on coarser grids of frequencies and wavevectors, 96% gave the same result within 3%. In the others the lowest resonance moved by up to 60%, or was found on only one grid.", "The pure crystal was relaxed in each method, at 0 K and with no thermal expansion. HSE06's was relaxed in r²SCAN with the hybrid's change in the forces and stress added, as found in a supercell of 64 atoms.", "Its harmonic force constants come from moving each atom by ±0.02 Å, in r²SCAN in a supercell of 216 atoms. HSE06's and PBEsol's are those, plus the method's own difference from r²SCAN in 64 atoms. Each supercell has one k-point, away from Γ, and a cutoff of 420 eV. The host's Ge has its d shell in the PAW core. The dipoles' long-range part has VASP's Born charges in PBEsol, and the electronic permittivity in r²SCAN from our DFT code.", "Its third- and fourth-order constants were fitted to the forces in small, randomly shaken supercells, in r²SCAN and in PBEsol. HSE06 has no fit of its own. It takes r²SCAN's, with the third order multiplied by 1.01, the ratio of the two methods' cubic forces in one shaken supercell.", "The conductivity is the lattice's alone, with three-phonon, four-phonon and natural isotope scattering, and is a mean over directions unless one is named. Relaxation times were summed over a mesh of 29,791 wavevectors, except in the three lowest branches, which our own script summed over 6,000 distinct ones that crowd towards Γ. There the three- and four-phonon rates are interpolated, with the three-phonon ones near Γ calculated on meshes two and four times as fine. For longer waves than were calculated, both are taken to fall as the square of the frequency. What the full solution of the Boltzmann equation adds to the relaxation times' result was taken from a mesh of 9,261 wavevectors, and the tunnelling between branches was added."], "known_error": "This method missed our pass mark against measurements at 300 K. For 11 impurities that give few free carriers, r²SCAN's added thermal resistivity is typically off by a factor of 1.6, either way, where the mark was 1.5. The worst three are off by 2.5 to 3, and the conductivity itself typically by 22%. Of 21 pairs of their samples that differ clearly, 15 are in the right order. A twelfth impurity gave no result. The change in the force constants is cut off beyond the nearest atoms, in every method alike. Against r²SCAN's own forces for a frozen sound wave, on ten dopants, that put the bonds' part of the scattering off by about 10% in the middle of the acoustic band, and by a typical factor of 1.5 (2.7 at worst) at the lowest frequencies tested, either way. Against published calculations of 12 defects, r²SCAN's added resistivity is within 40% for nine. For three shallow dopants it's about two to four times smaller than theirs, which we haven't explained."}, "results": {"r²SCAN": {"mean_conductivity_at_300_K_W_per_m_K": {"pure": 128, "1e17 per cm³": 124, "1e18 per cm³": 109, "1e19 per cm³": 72.6, "1e20 per cm³": 33.0, "1e21 per cm³": 12.2}, "defects_per_cm3_that_lower_it_by": {"a tenth": 5.4e+17, "half": 1.6e+19}, "with_1e20_defects_per_cm3": {"fall_at_300_K_percent": 74, "added_thermal_resistivity_at_300_K_m_K_per_kW": 22, "conductivity_at_300_K_with_part_of_the_scattering_W_per_m_K": {"the change of mass alone": 45.7, "the change of the bonds alone": 42.6}, "other_conductivities_W_per_m_K": {"at 200 K": {"pure": 194, "with_defects": 45.6}, "at 400 K": {"pure": 95.0, "with_defects": 27.1}, "at 600 K": {"pure": 61.1, "with_defects": 20.7}, "with boundaries that limit free paths to 20 nm, at 300 K": {"pure": 10.5, "with_defects": 6.97}, "with boundaries that limit free paths to 100 nm, at 300 K": {"pure": 29.5, "with_defects": 12.5}, "with boundaries that limit free paths to 1000 nm, at 300 K": {"pure": 73.1, "with_defects": 18.5}}, "below_which_half_of_the_heat_is_carried_by_relaxation_times_at_300_K": {"frequency_THz": {"pure": 2.1}, "free_path_nm": {"pure": 780}}, "mean_scattering_rates_of_phonons_at_300_K_per_ns": {"0.5 THz": {"by_the_defects": 0.11, "by_their_mass_alone": 0.044, "by_their_bonds_alone": 0.058, "in_the_pure_crystal": 0.74}, "1 THz": {"by_the_defects": 2.6, "by_their_mass_alone": 0.96, "by_their_bonds_alone": 1.1, "in_the_pure_crystal": 1.9}, "1.5 THz": {"by_the_defects": 91, "by_their_mass_alone": 9.6, "by_their_bonds_alone": 7.9, "in_the_pure_crystal": 2.6}, "2 THz": {"by_the_defects": 140, "by_their_mass_alone": 120, "by_their_bonds_alone": 54, "in_the_pure_crystal": 4.0}, "3 THz": {"by_the_defects": 140, "by_their_mass_alone": 56, "by_their_bonds_alone": 140, "in_the_pure_crystal": 22}, "4 THz": {"by_the_defects": 91, "by_their_mass_alone": 36, "by_their_bonds_alone": 78, "in_the_pure_crystal": 33}}}, "lowest_resonance": {"frequency_THz": 1.7}, "the_guest's_neighbours": [{"to": "4 Ge", "distance_Å": 2.59, "stretching_constant_eV_per_Å2": 9.1}], "Si's_neighbours_in_the_pure_crystal": [{"to": "4 Ge", "distance_Å": 2.4, "stretching_constant_eV_per_Å2": 7.3}], "principal_stiffnesses_against_moving_that_atom_alone_eV_per_Å2": {"Hf": [13.2, 13.2, 13.2], "Si in the pure crystal": [13.1, 13.1, 13.1]}}, "HSE06": {"mean_conductivity_at_300_K_W_per_m_K": {"pure": 133, "1e17 per cm³": 130, "1e18 per cm³": 114, "1e19 per cm³": 76.3, "1e20 per cm³": 34.9, "1e21 per cm³": 12.8}, "defects_per_cm3_that_lower_it_by": {"a tenth": 5.9e+17, "half": 1.6e+19}, "with_1e20_defects_per_cm3": {"fall_at_300_K_percent": 74, "added_thermal_resistivity_at_300_K_m_K_per_kW": 21, "conductivity_at_300_K_with_part_of_the_scattering_W_per_m_K": {"the change of mass alone": 48.6, "the change of the bonds alone": 44.4}, "other_conductivities_W_per_m_K": {"at 200 K": {"pure": 203, "with_defects": 48.3}, "at 400 K": {"pure": 99.5, "with_defects": 28.6}, "at 600 K": {"pure": 64.4, "with_defects": 21.8}, "with boundaries that limit free paths to 20 nm, at 300 K": {"pure": 10.7, "with_defects": 7.14}, "with boundaries that limit free paths to 100 nm, at 300 K": {"pure": 30.5, "with_defects": 12.9}, "with boundaries that limit free paths to 1000 nm, at 300 K": {"pure": 75.5, "with_defects": 19.0}}, "below_which_half_of_the_heat_is_carried_by_relaxation_times_at_300_K": {"frequency_THz": {"pure": 2.2}, "free_path_nm": {"pure": 810}}, "mean_scattering_rates_of_phonons_at_300_K_per_ns": {"0.5 THz": {"by_the_defects": 0.11, "by_their_mass_alone": 0.043, "by_their_bonds_alone": 0.062, "in_the_pure_crystal": 0.68}, "1 THz": {"by_the_defects": 2.7, "by_their_mass_alone": 0.93, "by_their_bonds_alone": 1.2, "in_the_pure_crystal": 1.9}, "1.5 THz": {"by_the_defects": 110, "by_their_mass_alone": 9.2, "by_their_bonds_alone": 8.5, "in_the_pure_crystal": 2.6}, "2 THz": {"by_the_defects": 130, "by_their_mass_alone": 120, "by_their_bonds_alone": 61, "in_the_pure_crystal": 3.8}, "3 THz": {"by_the_defects": 140, "by_their_mass_alone": 56, "by_their_bonds_alone": 150, "in_the_pure_crystal": 22}, "4 THz": {"by_the_defects": 93, "by_their_mass_alone": 36, "by_their_bonds_alone": 80, "in_the_pure_crystal": 30}}}, "lowest_resonance": {"frequency_THz": 1.7}, "the_guest's_neighbours": [{"to": "4 Ge", "distance_Å": 2.59, "stretching_constant_eV_per_Å2": 9.3}], "Si's_neighbours_in_the_pure_crystal": [{"to": "4 Ge", "distance_Å": 2.4, "stretching_constant_eV_per_Å2": 7.7}], "principal_stiffnesses_against_moving_that_atom_alone_eV_per_Å2": {"Hf": [13.1, 13.1, 13.1], "Si in the pure crystal": [13.5, 13.5, 13.5]}}, "PBEsol": {"mean_conductivity_at_300_K_W_per_m_K": {"pure": 107, "1e17 per cm³": 105, "1e18 per cm³": 92.6, "1e19 per cm³": 62.1, "1e20 per cm³": 29.5, "1e21 per cm³": 10.9}, "defects_per_cm3_that_lower_it_by": {"a tenth": 6.3e+17, "half": 1.7e+19}, "with_1e20_defects_per_cm3": {"fall_at_300_K_percent": 72, "added_thermal_resistivity_at_300_K_m_K_per_kW": 25, "conductivity_at_300_K_with_part_of_the_scattering_W_per_m_K": {"the change of mass alone": 42.8, "the change of the bonds alone": 35.6}, "other_conductivities_W_per_m_K": {"at 200 K": {"pure": 168, "with_defects": 40.6}, "at 400 K": {"pure": 77.5, "with_defects": 24.0}, "at 600 K": {"pure": 48.1, "with_defects": 18.0}, "with boundaries that limit free paths to 20 nm, at 300 K": {"pure": 9.7, "with_defects": 6.47}, "with boundaries that limit free paths to 100 nm, at 300 K": {"pure": 26.1, "with_defects": 11.4}, "with boundaries that limit free paths to 1000 nm, at 300 K": {"pure": 61.0, "with_defects": 16.6}}, "below_which_half_of_the_heat_is_carried_by_relaxation_times_at_300_K": {"frequency_THz": {"pure": 1.9}, "free_path_nm": {"pure": 840}}, "mean_scattering_rates_of_phonons_at_300_K_per_ns": {"0.5 THz": {"by_the_defects": 0.18, "by_their_mass_alone": 0.056, "by_their_bonds_alone": 0.12, "in_the_pure_crystal": 0.9}, "1 THz": {"by_the_defects": 5.9, "by_their_mass_alone": 1.3, "by_their_bonds_alone": 2.4, "in_the_pure_crystal": 2.1}, "1.5 THz": {"by_the_defects": 420, "by_their_mass_alone": 17, "by_their_bonds_alone": 25, "in_the_pure_crystal": 2.7}, "2 THz": {"by_the_defects": 170, "by_their_mass_alone": 170, "by_their_bonds_alone": 260, "in_the_pure_crystal": 7.5}, "3 THz": {"by_the_defects": 110, "by_their_mass_alone": 32, "by_their_bonds_alone": 100, "in_the_pure_crystal": 34}, "4 THz": {"by_the_defects": 83, "by_their_mass_alone": 32, "by_their_bonds_alone": 75, "in_the_pure_crystal": 35}}}, "lowest_resonance": {"frequency_THz": 1.5}, "the_guest's_neighbours": [{"to": "4 Ge", "distance_Å": 2.58, "stretching_constant_eV_per_Å2": 8.8}], "Si's_neighbours_in_the_pure_crystal": [{"to": "4 Ge", "distance_Å": 2.41, "stretching_constant_eV_per_Å2": 7.2}], "principal_stiffnesses_against_moving_that_atom_alone_eV_per_Å2": {"Hf": [12.3, 12.3, 12.3], "Si in the pure crystal": [12.3, 12.3, 12.3]}}}, "agreement": "At 300 K, 1e20 of these defects per cm³ lower the mean conductivity by 74% in r²SCAN, 74% in HSE06 and 72% in PBEsol. So the methods agree closely on the added resistivity, whose largest value is 1.16 times the smallest. Beside that of the Si that it replaces, the guest's mean stiffness is 1% higher in r²SCAN, 3% lower in HSE06 and the same in PBEsol. In every method the changes of mass and of the bonds scatter about equally. The lowest resonance is at 1.7 THz in r²SCAN, 1.7 THz in HSE06 and 1.5 THz in PBEsol.", "structure": {"host": {"cell_in_Å": {"r²SCAN": {"a": 5.553}, "HSE06": {"a": 5.546}, "PBEsol": {"a": 5.56}}, "sites_in_r²SCAN": [["Ge", "4a", 0.0, 0.0, 0.0], ["Si", "4c", 0.25, 0.25, 0.25]], "starting_structure": "a calculated one from the Materials Project"}, "the_guest's_place_in_r²SCAN_as_fractions_of_the_cell": [0.25, 0.25, 0.25], "nearby_atoms_in_r²SCAN_in_Å_from_the_guest_with_x_along_a_and_y_in_the_plane_of_a_and_b": [["Hf", 0.0, 0.0, 0.0], ["Ge", -1.5, -1.5, -1.5], ["Ge", 1.5, -1.5, 1.5], ["Ge", -1.5, 1.5, 1.5], ["Ge", 1.5, 1.5, -1.5], ["Si", 2.81, 2.81, 0.0], ["Si", -2.81, -2.81, 0.0], ["Si", -2.81, 0.0, -2.81], ["Si", 0.0, 2.81, -2.81], ["Si", 2.81, 0.0, 2.81], ["Si", 0.0, -2.81, 2.81], ["Si", 2.81, -2.81, 0.0], ["Si", 0.0, -2.81, -2.81], ["Si", 2.81, 0.0, -2.81], ["Si", -2.81, 2.81, 0.0], ["Si", -2.81, 0.0, 2.81], ["Si", 0.0, 2.81, 2.81]]}, "notes": {"on all the methods": ["These values are for this defect alone, spread at random, with no clusters or precipitates. The higher concentrations may be far more than the crystal can dissolve.", "Spin–orbit coupling is left out.", "In r²SCAN, the added resistivity at 1e20 per cm³ changes by 1.8% without the finest mesh of wavevectors, by relaxation times, and by 2.1% if the second neighbours' own force constants come from the strain alone.", "In the small supercell, one k-point leaves a force of up to 0.19 eV/Å in r²SCAN on the structure that was relaxed with several. So the defect feels its periodic images strongly there, and the other methods' differences from r²SCAN are less sure.", "The real material's atoms are disordered, which scatters phonons strongly. This ordered model conducts much better, so a defect lowers its conductivity by a larger share.", "The pure crystal's own force constants and scattering rates were calculated once beforehand, in 105 core-hours, which the runs below leave out."], "on r²SCAN": ["Left free, it lost some of the symmetry of r²SCAN's structure in the small supercell, but gained only 1 meV by that. The single k-point lacks that symmetry too and is the likely cause, so it was relaxed again with the symmetry held, and that is the structure used."], "on PBEsol": ["Left free, it lost some of the symmetry of r²SCAN's structure in the small supercell, but gained only 1 meV by that. The single k-point lacks that symmetry too and is the likely cause, so it was relaxed again with the symmetry held, and that is the structure used."]}, "run_times": ["r²SCAN relaxation in VASP, 3 runs (64 to 216 atoms): 274 to 853 s each on 32 vCPUs (AMD EPYC, Intel Xeon).", "r²SCAN relaxation in VASP (64 atoms): 133 s on 16 vCPUs (AMD EPYC).", "r²SCAN force constants in VASP (64 atoms): 770 s on 16 vCPUs (AMD EPYC).", "the change in the force constants, and the supercell's stability, 8 runs: 2 to 3 s each on 4 vCPUs (AMD EPYC).", "r²SCAN force constants in VASP, 2 runs (216 atoms): 957 to 1,451 s each on 32 vCPUs (AMD EPYC).", "the change in the force constants, matched between the supercells, 3 runs: 2 to 3 s each on 4 vCPUs (AMD EPYC).", "the T-matrix, and the Boltzmann equation in phono3py, 3 runs: 310 to 319 s each on 16 vCPUs (Intel Xeon).", "the scattering's phase shifts, for any resonances, 3 runs: 90 to 101 s each on 16 vCPUs (AMD EPYC, Intel Xeon).", "HSE06 relaxation in VASP (64 atoms): 363 s on 16 vCPUs (AMD EPYC).", "HSE06 force constants in VASP (64 atoms): 1,269 s on 16 vCPUs (AMD EPYC).", "PBEsol relaxation in VASP, 2 runs (64 atoms): 50 to 70 s each on 16 vCPUs (AMD EPYC, Intel Xeon).", "PBEsol force constants in VASP (64 atoms): 187 s on 16 vCPUs (AMD EPYC)."]}